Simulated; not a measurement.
{"formula": "Ba2CaAu4Ga3", "space_group": "P-4m2", "property": "Mössbauer parameters", "of": {"nucleus": "197Au"}, "method": {"name": "r²SCAN", "program": "dft", "known_error": "Those of linear gold(I) were 11 to 38% too small, and those of square-planar gold(III) up to 1.9 mm/s off, most of all where the measured one is near zero."}, "notes": ["Spin–orbit coupling is left out, which can move the gradients at and beside Au. In our tests it moved some heavy elements' by next to nothing, and Bi's in Bi₂Se₃ by over half.", "The line was fitted to shifts from −1.47 to +2.45 mm/s, so one outside that range may be further off."], "values": {"sites": {"Au1": {"isomer_shift_mm_per_s": null, "quadrupole_splitting_mm_per_s": 1.69, "Vzz_1e21_V_per_m2": 15.9, "asymmetry": 0, "Vzz_axis": "along c"}, "Au2": {"isomer_shift_mm_per_s": null, "quadrupole_splitting_mm_per_s": 0.66, "Vzz_1e21_V_per_m2": 6.19, "asymmetry": 0, "Vzz_axis": "along c"}, "Au3": {"isomer_shift_mm_per_s": null, "quadrupole_splitting_mm_per_s": 3.76, "Vzz_1e21_V_per_m2": 35.3, "asymmetry": 0.15, "Vzz_axis": "at right angles to c"}}}, "structure": {"cell": {"a": 4.685, "c": 11.19}, "sites": [["Ba", "2g", 0, 0.5, 0.2703], ["Ca", "1a", 0, 0, 0], ["Au", "1c", 0.5, 0.5, 0.5], ["Au", "1d", 0, 0, 0.5], ["Au", "2g", 0, 0.5, 0.8461], ["Ga", "1b", 0.5, 0.5, 0], ["Ga", "2g", 0, 0.5, 0.6114]], "relaxed_in": "r²SCAN", "starting_structure": "a calculated one from the Alexandria database"}, "ground_state": {"method": "r²SCAN", "program": "dft", "energy_above_hull_meV_per_atom": 89, "magnetic_order": "none"}, "notes_on_the_results": {"notes": ["The parameters are for atoms at rest. Velocities are for the γ ray of 77.3 keV. The splitting has the sign of eQVzz, for the ground level's tabulated quadrupole moment Q of +547 mb (Stone, IAEA, INDC(NDS)-0833, 2021). A site's number counts its element's sites in the structure's order.", "At Au1 the isomer shift comes out as +4.33 mm/s.", "At Au2 the isomer shift comes out as +3.92 mm/s.", "At Au3 the isomer shift comes out as +5.68 mm/s.", "By Löwdin's projections in the DFT code, Au1's d orbitals hold 9.61 electrons, and dxy + dx²−y² − (dxz + dyz)/2 − dz² is −0.01, with z along the axis of Vzz; Au2's d orbitals hold 9.62 electrons, and dxy + dx²−y² − (dxz + dyz)/2 − dz² is 0.00, with z along the axis of Vzz; Au3's d orbitals hold 9.63 electrons, and dxy + dx²−y² − (dxz + dyz)/2 − dz² is −0.01, with z along the axis of Vzz. These counts move charge from anions to cations, so they compare only between sites with like neighbours, and to about 0.03 electron. A positive imbalance makes Vzz more positive, but uneven p orbitals, which aren't counted, often outweigh it.", "The isomer shift is against a source in Pt, from the density at the nucleus by a straight line that is fitted to the measured shifts of 12 sites. It misses those by nearly a fifth of their range, so the shift isn't given as a value."]}, "run_times": {"this_property": ["r²SCAN single point with electric field gradients (10 atoms, 1,620 k-points): 3.4 min on 4 vCPUs (Intel Xeon).", "r²SCAN single point with electric field gradients on a coarser k-mesh as a check (10 atoms, 768 k-points): 46 s on 4 vCPUs (Intel Xeon).", "r²SCAN single point (10 atoms, 384 k-points): 42 s on 4 vCPUs (AMD EPYC).", "Together these used 19 vCPU-minutes."]}}